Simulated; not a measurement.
{"formula": "HfSe3", "space_group": "Cmcm", "property": "refractive index and optical absorption", "method": {"name": "r²SCAN+rVV10 by independent particles, moved to HSE06's gap, without excitons, local fields, phonons or spin–orbit coupling", "program": "dft", "known_error": "In our tests on 54 crystals with direct gaps over 1.2 eV, it missed the refractive index measured below the gap by 3% on average, while Abbe numbers were about a quarter too high, and absorption near the edge was often only half the measured."}, "notes": ["Local fields would lower the index and the absorption most for light polarised perpendicular to its layers. In our tests on four layered semiconductors, that index less the one within the layers was 0.2 to 0.6 too high, so a large birefringence may be half the real one, and a small one many times too small or of the wrong sign.", "Coordinates of k are in the reciprocal axes of the conventional cell."], "caution": "Some of these results are doubtful; see the notes after them.", "structure": {"cell": {"a": 5.403, "b": 19.08, "c": 3.726}, "sites": [["Hf", "4c", 0, 0.1731, 0.25], ["Se", "4c", 0, 0.7239, 0.25], ["Se", "8g", 0.2185, 0.9113, 0.25]], "relaxed_in": "r²SCAN+rVV10", "starting_structure": "a calculated one from the Alexandria database"}, "values": {"refractive_index_at_long_wavelengths": 3.07, "electronic_permittivity": 9.45, "refractive_index_at_589_nm": 3.73, "refractive_index_at_589_nm_by_polarisation": {"along a": 4.28, "along b": 3.0, "along c": 3.81}, "birefringence_at_long_wavelengths": 0.753, "birefringence_at_589_nm": 1.286, "abbe_number": null, "onset_of_direct_absorption_at_1_per_μm_eV": 1.67, "onset_above_band_gap_eV": 0.86, "onset_of_direct_absorption_at_10_per_μm_eV": 2.17, "direct_absorption_at_589_nm_per_μm": 6.9, "efficiency_of_an_ideal_solar_cell_0.5_μm_thick_by_direct_absorption_percent": 12.6}, "ground_state": {"method": "r²SCAN+rVV10", "program": "dft", "energy_above_hull_meV_per_atom": 7, "magnetic_order": "none"}, "notes_on_the_results": {"notes": ["Every transition is moved up by 0.46 eV, which makes the least direct gap 1.22 eV, as in HSE06. The band gap in HSE06 is 0.81 eV, and without phonons nothing is absorbed between the two.", "The transition across r²SCAN+rVV10's least direct gap, at a point near k = (0.48, 0, 0), is weak: its Kane energy 2|p|²/m is 0.05 eV, as a mean over polarisations (0.00 along a, 0.00 along b and 0.16 along c). The first transition at that point whose mean Kane energy is 1 eV or more lies 1.49 eV higher.", "Direct absorption that is under 1 per μm, but can still matter in a thick piece, begins at the least direct gap of 1.22 eV.", "Some polarisation reaches 1 per μm at 1.57 eV, and at 1.92 eV all of them do, a spread of 0.36 eV. By axis, it is first reached at 1.57 eV along a, 1.92 eV along b and 1.90 eV along c.", "Up to 8 eV, the mean ε₂, smoothed by 0.1 eV, has peaks of 6.5 at 2.7 eV and 15 at 4.9 eV.", "Light of 589 nm lies above the direct gap, so the index there is the real part of a complex one, which we haven't tested and which can change fast with the wavelength. The mean index rises by 0.0501 from 656 to 486 nm, for an Abbe number of 54.7, which doesn't count, since the crystal absorbs at or near those wavelengths.", "Sunlight (AM1.5G) offers 54.1 mA/cm² above the band gap of 0.81 eV, of which a film 500 nm thick on a mirror, with no reflection at its front, absorbs 27.2 by direct transitions. With only the radiative loss of a perfect absorber with that gap, a film's efficiency would be 12.6%. With so indirect a gap a real film also absorbs with a phonon's help, as silicon does, and could be far more efficient.", "Spin–orbit coupling, which is left out, narrows the least direct gap by 0.07 eV, and may move the onsets by as much.", "The onsets share the error of HSE06's gap. In our tests on 27 semiconductors to which it gave under 1 eV, HSE06 missed the measured gap by 0.2 eV on average.", "The remaining notes are on the crystal's structure and ground state.", "The crystal lies 7 meV per atom above another structure of this formula, one from the Materials Project in space group P2_1/m.", "In r²SCAN+rVV10, a gap as narrow as this crystal's is often half the real one, or less."]}, "run_times": {"this_property": ["HSE06 single point with band energies (8 atoms, 105 k-points, bands at 5 k-points): 48 s on 16 vCPUs (AMD EPYC).", "r²SCAN+rVV10 single point with independent-particle optics, 2 runs (8 atoms, 160 k-points): 22 s (1 k-point for the optics, 23 empty bands) and 9.4 min (46 empty bands, k·p interpolation between the k-points) on 4 vCPUs (AMD EPYC).", "Together these used 52 vCPU-minutes."]}}